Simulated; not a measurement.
{"formula": "Hg2ZnS3", "space_group": "Cmc2_1", "property": "infrared spectrum", "method": {"name": "r²SCAN, from the harmonic vibrations at Γ and the Born charges", "program": "dft", "known_error": "In our tests of r²SCAN on 200 measured infrared and Raman lines of 41 crystals, half of the frequencies were within 1.6% and nine in ten within 7%, soft ones worst, but no intensity was compared with a measurement."}, "notes": ["By symmetry, the optical modes are 8A2, seen in Raman spectra alone; and 9A1 + 7B1 + 9B2, seen in both Raman and infrared spectra.", "Only a few kinds of bond are examined in naming a mode's motion, so it may also stretch others.", "The lines are at their harmonic, transverse frequencies. Stability away from Γ wasn't calculated. Intensities are areas, averaged over directions and for a mole of the formula as it's written. A relative one has the largest as 100, and is null where symmetry forbids the line. Brackets give the direction of the field that is absorbed. Only the main shares of the kinetic energy are given.", "The values leave out spin–orbit coupling."], "caution": "Some of these results are doubtful; see the notes after them.", "values": {"infrared_active_lines": 25, "strongest_line_cm-1": 199, "its_intensity_km_per_mol": 592, "total_intensity_km_per_mol": 2071, "highest_polar_longitudinal_frequency_cm-1": 315, "lines": [{"frequency_cm-1": 27, "symmetry": "A2", "relative_intensity": null, "raman_active": true, "kinetic_energy": "Hg 91%"}, {"frequency_cm-1": 28, "symmetry": "A1 (∥ c)", "relative_intensity": 0, "raman_active": true, "kinetic_energy": "Hg 91%"}, {"frequency_cm-1": 34, "symmetry": "B1 (∥ a)", "relative_intensity": 0, "raman_active": true, "kinetic_energy": "Hg 96%"}, {"frequency_cm-1": 36, "symmetry": "A2", "relative_intensity": null, "raman_active": true, "kinetic_energy": "Hg 95%"}, {"frequency_cm-1": 45, "symmetry": "A1 (∥ c)", "relative_intensity": 0, "raman_active": true, "kinetic_energy": "Hg 82%"}, {"frequency_cm-1": 45, "symmetry": "B2 (∥ b)", "relative_intensity": 0, "raman_active": true, "kinetic_energy": "Hg 87%"}, {"frequency_cm-1": 50, "symmetry": "B1 (∥ a)", "relative_intensity": 1, "raman_active": true, "kinetic_energy": "Hg 80%"}, {"frequency_cm-1": 57, "symmetry": "A2", "relative_intensity": null, "raman_active": true, "kinetic_energy": "Hg 78%, Zn 15%"}, {"frequency_cm-1": 59, "symmetry": "B2 (∥ b)", "relative_intensity": 1, "raman_active": true, "kinetic_energy": "Hg 73%, Zn 20%"}, {"frequency_cm-1": 74, "symmetry": "A1 (∥ c)", "relative_intensity": 5, "raman_active": true, "kinetic_energy": "Zn 61%, Hg 21%, S 19%"}, {"frequency_cm-1": 109, "symmetry": "B2 (∥ b)", "relative_intensity": 6, "raman_active": true, "kinetic_energy": "Hg 48%, Zn 38%"}, {"frequency_cm-1": 113, "symmetry": "B1 (∥ a)", "relative_intensity": 10, "raman_active": true, "kinetic_energy": "Hg 42%, Zn 40%, S 18%"}, {"frequency_cm-1": 126, "symmetry": "A2", "relative_intensity": null, "raman_active": true, "kinetic_energy": "Zn 61%, Hg 24%"}, {"frequency_cm-1": 134, "symmetry": "A1 (∥ c)", "relative_intensity": 2, "raman_active": true, "kinetic_energy": "Zn 62%, Hg 23%"}, {"frequency_cm-1": 155, "symmetry": "B2 (∥ b)", "relative_intensity": 2, "raman_active": true, "kinetic_energy": "Zn 77%"}, {"frequency_cm-1": 199, "symmetry": "A1 (∥ c)", "relative_intensity": 100, "raman_active": true, "kinetic_energy": "S 78%, Zn 17%"}, {"frequency_cm-1": 211, "symmetry": "B1 (∥ a)", "relative_intensity": 95, "raman_active": true, "kinetic_energy": "S 72%, Zn 23%"}, {"frequency_cm-1": 211, "symmetry": "B2 (∥ b)", "relative_intensity": 91, "raman_active": true, "kinetic_energy": "S 74%, Zn 21%"}, {"frequency_cm-1": 219, "symmetry": "A2", "relative_intensity": null, "raman_active": true, "kinetic_energy": "S 91%"}, {"frequency_cm-1": 230, "symmetry": "A1 (∥ c)", "relative_intensity": 3, "raman_active": true, "kinetic_energy": "S 84%"}, {"frequency_cm-1": 250, "symmetry": "B1 (∥ a)", "relative_intensity": 2, "raman_active": true, "kinetic_energy": "S 95%"}, {"frequency_cm-1": 253, "symmetry": "A2", "relative_intensity": null, "raman_active": true, "kinetic_energy": "S 96%"}, {"frequency_cm-1": 258, "symmetry": "B1 (∥ a)", "relative_intensity": 0, "raman_active": true, "kinetic_energy": "S 97%"}, {"frequency_cm-1": 258, "symmetry": "A2", "relative_intensity": null, "raman_active": true, "kinetic_energy": "S 98%"}, {"frequency_cm-1": 265, "symmetry": "B2 (∥ b)", "relative_intensity": 0, "raman_active": true, "kinetic_energy": "S 96%"}, {"frequency_cm-1": 277, "symmetry": "A1 (∥ c)", "relative_intensity": 3, "raman_active": true, "kinetic_energy": "S 95%"}, {"frequency_cm-1": 282, "symmetry": "B2 (∥ b)", "relative_intensity": 10, "raman_active": true, "kinetic_energy": "S 85%", "motion": "stretches Zn–S"}, {"frequency_cm-1": 288, "symmetry": "A2", "relative_intensity": null, "raman_active": true, "kinetic_energy": "S 83%, Zn 16%", "motion": "stretches Zn–S"}, {"frequency_cm-1": 300, "symmetry": "B2 (∥ b)", "relative_intensity": 0, "raman_active": true, "kinetic_energy": "S 91%", "motion": "stretches Zn–S"}, {"frequency_cm-1": 305, "symmetry": "A1 (∥ c)", "relative_intensity": 5, "raman_active": true, "kinetic_energy": "S 90%", "motion": "stretches Zn–S"}, {"frequency_cm-1": 309, "symmetry": "B1 (∥ a)", "relative_intensity": 7, "raman_active": true, "kinetic_energy": "S 90%", "motion": "stretches Zn–S"}, {"frequency_cm-1": 310, "symmetry": "A1 (∥ c)", "relative_intensity": 2, "raman_active": true, "kinetic_energy": "S 89%", "motion": "stretches Zn–S"}, {"frequency_cm-1": 312, "symmetry": "B2 (∥ b)", "relative_intensity": 0, "raman_active": true, "kinetic_energy": "S 97%", "motion": "stretches Zn–S"}]}, "structure": {"cell": {"a": 12.163, "b": 7.035, "c": 6.626}, "sites": [["Hg", "8b", 0.1621, 0.1712, 0], ["Zn", "4a", 0, 0.3397, 0.4985], ["S", "4a", 0, 0.3579, 0.8524], ["S", "8b", 0.1558, 0.1774, 0.3876]], "relaxed_in": "r²SCAN", "starting_structure": "a calculated one from the Alexandria database"}, "ground_state": {"method": "r²SCAN", "program": "dft", "energy_above_hull_meV_per_atom": 27, "magnetic_order": "none"}, "notes_on_the_results": {"notes": ["The second strongest line, at 211 cm⁻¹, is 95% as strong as the strongest, so a small error could make them change places.", "The Born charges, as means over directions and each element's atoms, are 2.65 for Hg, 2.10 for Zn and −2.47 for S.", "The remaining notes are on the crystal's structure and ground state.", "Without spin–orbit coupling, a narrow gap in r²SCAN of a compound of Sb, Te, Hg or Tl can be too wide as well as too narrow."]}, "run_times": {"this_property": ["r²SCAN DFPT Γ-point phonons, permittivity and Born charges with their ground state (12 atoms, 126 k-points, further k-points of its own for the field's response): 1.8 min on 16 vCPUs (AMD EPYC)."]}}